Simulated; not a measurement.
{"step": "Ni(CH3N(CH3)CH2CHN(CH3)CH3)Cl2* → NiCl2* + CH3N(CH3)CH2CHN(CH3)CH3*", "face": "NiSi(010)", "about": "Part of a network of reactions for the thermal atomic layer deposition of NiSi on itself. The slab was cut from the crystal at rev-vdW-DF2's lattice (a = 5.156, b = 3.364, c = 5.600 Å), and is 6.7 Å thick, with its lowest 40% of atoms held and Ni and Si outermost. In rev-vdW-DF2 its surface energy is 16% above that of the lowest face that was tried, (111), at chemical potentials midway between those of the film's equilibria with its two neighbouring solids. In rev-vdW-DF2's tests of this slab with Cl, CO and an adatom, a finer k-mesh than the energies' moved an energy of adsorption by up to 0.01 eV (0.9%), a wider cell (where the site was the same) by 0.05 eV (3.9%), and more held layers by 0.03 eV (2.3%), where the percentages are of those energies' mean size. Large adsorbates in the wide cell also shift the top atoms sideways, by up to 0.5 Å, which those tests don't cover. ", "method": "Plane-wave PAW DFT in our DFT code. rev-vdW-DF2 made the structures and vibrations, from starts that learned potentials proposed, and r²SCAN+rVV10, optB88-vdW and RPBE are single points on those structures. optB88-vdW is close kin to rev-vdW-DF2, so their agreement shows little, and RPBE has no dispersion, so it binds large fragments too weakly. A star marks what is adsorbed. Each fragment is alone in its cell on a clean face, where a film that grows is crowded and rough. Energies are electronic, with no zero-point energy unless they say so. The slab is Ni60Si60, with its lowest 48 atoms held, in a cell of 1.73 nm² by 25 Å, with a dipole correction. Its k-mesh is 2×2 shifted for structures and 3×3 shifted for energies, which are extrapolated from a Gaussian smearing of 0.2 eV. Each energy had a search for lower electronic states. rev-vdW-DF2's also tested for a magnet, and the other methods have spin only where it found one. Wavenumbers are with the slab held still, so by the reduced mass the stretch of a bond to one of its atoms is too low, by up to about half where that atom is much the lighter. Reactants and products are each at their lowest found, and apart, from runs that aren't among those timed here. For a metal complex that any cycle doses, a whole silane, H2, O2, O3 and N2O, that is only among the forms in which it lands from the gas. Atoms count as bonded within 1.22 times the sum of their covalent radii plus 0.1 Å, and hollows of different stacking aren't told apart.", "search": "The learned potential PET-MAD began 32 scans, and refined the lowest, which it also tried at 24 other places. Another learned potential climbed from 32 copies of the lowest tops. DFT tried 2 of the lowest paths, and a lower one may exist. Moves between sites and conformers are taken to be faster than the step. One calculator jumped between all these structures, which is the likely cause of any warning on its trajectory's energy.", "known_errors": ["Against 15 barriers of small molecules on Ru, Rh, Ir and NiAl, derived from measurements (three are those of functionals that match molecular beams, one of them RPBE), the mean absolute error was 0.41 eV (46% of the mean size) in rev-vdW-DF2, 0.50 (55%) in r²SCAN+rVV10, 0.35 (39%) in optB88-vdW and 0.16 (18%) in RPBE. On average rev-vdW-DF2 put the 7 from the gas 0.56 eV (77%) too low, the 5 splittings on the surface 0.29 eV (31%) too low and the 3 recombinations 0.28 eV (22%) too high. In rev-vdW-DF2, 29 differences between them of over 0.2 eV (0.87 on average) were 58% off, and 86% had the right sign. So rev-vdW-DF2 missed our pass mark (0.2 eV and 25%, with differences under 50% off and 85% right in sign). RPBE met it. Trends between faces are barely tested. No measured case had a halogen, a precursor or a large ligand, or was on Mo or a silicide.", "In all 26 whole reactions that were checked against tabulated enthalpies (of metal halides, carbonyls and RuO₄), all four methods put the way from the gaseous precursor to the film too far uphill, by a mean 1.6 to 1.9 eV a molecule (47% to 57% of the mean size). Their spread doesn't show this error, and how it's shared among the steps is unknown.", "A random 162 steps were searched again on PET-MAD alone, about three times as hard and from another seed. In rev-vdW-DF2 its top was over 0.1 eV lower (about 14% of a typical barrier) in 24, and that much higher in 11. Only 10 of the lower ones were converged saddles that lead to the products, and those were at most 0.5 eV lower.", "As a test of the program alone, VASP made r²SCAN+rVV10 single points on the same structures for 1099 steps of smaller fragments without spin. Its barriers differed from our DFT code's by a mean 0.004 eV (0.6% of their mean size), and by at most 0.03."], "outcome": "The top is a saddle that was converged on DFT's forces, with a negative curvature along its mode. DFT relaxations from its two sides gave the structures before and after it. Those could stop at 0.05 eV/Å, so either may be a shelf and no true minimum.", "top_above_the_reactants_eV": {"rev-vdW-DF2": 0.13, "r²SCAN+rVV10": 0.17, "optB88-vdW": 0.14, "RPBE": 0.02, "range": "0.15 eV, 130% of their mean size (0.04 eV without RPBE)"}, "reaction_energy_eV": {"rev-vdW-DF2": -0.99, "r²SCAN+rVV10": -1.09, "optB88-vdW": -0.84, "RPBE": -1.0, "range": "0.25 eV, 26% of their mean size (0.25 eV without RPBE)", "signs": "agree"}, "rates": {"about": "By transition-state theory, at kT/h over the highest in free energy of the top and the two sides, with no tunnelling, diffusion or count of equivalent paths. Where two fragments meet, a constant is per site, and is to be multiplied by both coverages. The adsorbate's atoms vibrate harmonically on a rigid slab, with imaginary modes and those under 50 cm⁻¹ raised to that, which understates the entropy of what is loosely bound.", "°C": [200, 300, 400], "forward": {"rev-vdW-DF2_zero_point_change_to_the_top_eV": -0.03, "rev-vdW-DF2_prefactor_over_the_top_at_300_°C_per_s": "8.8e+12", "log10_rate_constant_per_s": {"rev-vdW-DF2": [11.9, 12.1, 12.2], "r²SCAN+rVV10": [11.5, 11.8, 12.0], "optB88-vdW": [11.8, 12.0, 12.2], "RPBE": [13.0, 13.1, 13.1], "range": [1.5, 1.3, 1.1], "range_without_RPBE": [0.4, 0.3, 0.2]}}, "backward": {"rev-vdW-DF2_zero_point_change_to_the_top_eV": -0.02, "rev-vdW-DF2_prefactor_over_the_top_at_300_°C_per_s": "2.3e+13", "log10_rate_constant_per_s": {"rev-vdW-DF2": [1.7, 3.7, 5.2], "r²SCAN+rVV10": [0.2, 2.5, 4.2], "optB88-vdW": [3.1, 4.9, 6.2], "RPBE": [2.6, 4.6, 6.0], "range": [2.9, 2.4, 2.0], "range_without_RPBE": [2.9, 2.4, 2.0]}}}, "in_rev-vdW-DF2": {"apart": {"Ni(CH3N(CH3)CH2CHN(CH3)CH3)Cl2*": "Ni to 2 Ni and 1 Si; C to 1 Si; N to 1 Si; Cl to 1 Si (×2)", "NiCl2*": "Ni to 4 Ni and 3 Si; Cl to 1 Si; Cl to 2 Ni", "CH3N(CH3)CH2CHN(CH3)CH3*": "N to 1 Si (×2); C to 1 Si"}, "along_the_path": {"before": {"eV_against_the_top_on_the_structures_mesh": -0.13, "parting_Ni1–N6_Å": 2.2, "bonded": "Ni to 2 Ni and 1 Si; C to 1 Si; N to 1 Si; Cl to 1 Si (×2)"}, "top": {"eV_against_the_top_on_the_structures_mesh": 0.0, "parting_Ni1–N6_Å": 2.93, "bonded": "Ni to 2 Ni and 1 Si; C to 1 Si; N to 1 Si; Cl to 1 Si (×2)"}, "after": {"eV_against_the_top_on_the_structures_mesh": -0.97, "parting_Ni1–N6_Å": 4.36, "bonded": "Ni to 4 Ni and 3 Si; C to 1 Si; N to 1 Si; Cl to 1 Si (×2)"}}, "at_the_top": {"bonds_to_the_slab_Å": {"Ni1–Si(s)": [2.24], "Ni1–Ni(s)": [2.41, 2.41], "C11–Si(s)": [1.97], "N16–Si(s)": [2.06], "Cl25–Si(s)": [2.25], "Cl26–Si(s)": [2.25]}, "own_bonds_Å": {"C2–N6": 1.47, "N6–C7": 1.46, "N6–C11": 1.5, "C11–C13": 1.53, "C13–N16": 1.52, "N16–C17": 1.5, "N16–C21": 1.48, "Ni1–Cl25": 2.42, "Ni1–Cl26": 2.31}, "bader_charge_e": -1.79, "bader_charges_e": {"Ni1": 0.18, "C2": 0.3, "N6": -0.93, "C7": 0.33, "C11": -0.29, "C13": 0.25, "N16": -1.11, "C17": 0.26, "C21": 0.27, "Cl25": -0.65, "Cl26": -0.69}, "work_function_eV": {"clean": 5.02, "with_it": 4.09}, "d_band_centre_of_the_bonded_atoms_when_clean_eV": -1.77, "largest_move_of_a_slab_atom_Å": 0.19, "wavenumbers_cm-1": "51i 44 67 77 82 87 106 116 152 155 165 181 200 213 236 241 247 250 258 281 309 315 330 353 377 429 463 478 569 633 728 775 898 923 974 996 1018 1044 1061 1068 1082 1122 1132 1160 1178 1203 1217 1294 1336 1355 1375 1379 1396 1402 1408 1410 1419 1423 1427 1435 1439 1450 1455 2795 2836 2842 2891 2904 2925 2932 2945 2986 2996 3003 3005 3010 3026 3086", "structure_Å": "Ni1 0.00 0.00 1.24; C2 3.01 0.53 2.88; H3 3.93 0.48 3.50; H4 3.30 0.89 1.88; H5 2.32 1.27 3.31; N6 2.36 -0.78 2.78; C7 2.03 -1.20 4.15; H8 1.42 -2.11 4.16; H9 1.42 -0.40 4.60; H10 2.93 -1.34 4.78; C11 3.23 -1.69 1.98; H12 4.28 -1.30 2.06; C13 3.41 -3.14 2.44; H14 4.39 -3.48 2.04; H15 3.48 -3.19 3.54; N16 2.43 -4.22 2.02; C17 2.83 -5.46 2.76; H18 2.73 -5.28 3.84; H19 3.87 -5.72 2.51; H20 2.17 -6.29 2.46; C21 1.04 -3.88 2.41; H22 0.37 -4.68 2.07; H23 0.73 -2.93 1.95; H24 0.97 -3.83 3.51; Cl25 -1.96 -0.93 2.31; Cl26 -0.41 2.13 2.03; Si(s) -1.61 -1.06 0.09; Ni(s) 0.55 -1.78 -0.29; Ni(s) 1.78 0.61 -0.27; Si(s) 2.76 -1.46 0.08; Si(s) 2.61 -4.75 0.04; Si(s) -1.37 2.33 0.00"}}, "notes": ["Whatever has over nine atoms other than H is in a wider cell than the rest. Each energy is taken against its own cell's clean slab.", "Past the top further bonds part, to give NiCl* + CH3N(CH3)CH2CHN(CH3)CH3* + Cl*, so the path doesn't end at the equation's products, and any backward rate follows only from detailed balance."], "run_times": ["a search for a fragment's poses with the learned potential PET-MAD (146 atoms): 1,971 s on 16 vCPUs (Intel Xeon).", "a search for a step's saddles with the learned potential PET-MAD (146 atoms): 3,723 s on 16 vCPUs (AMD EPYC).", "rev-vdW-DF2 search for a saddle and its ends in our DFT code, with the learned potential PET-MAD choosing the steps (146 atoms): 1,913 s on 16 vCPUs (Intel Xeon).", "rev-vdW-DF2 relaxation of a slab in our DFT code (120 atoms): 128 s on 16 vCPUs (Intel Xeon).", "rev-vdW-DF2 single point on a slab in our DFT code, with a search for lower electronic states, 2 runs (120 atoms): 95 to 746 s each on 16 vCPUs (Intel Xeon).", "r²SCAN+rVV10 single point on a slab in our DFT code, with a search for lower electronic states, 2 runs (120 to 146 atoms): 291 to 472 s each on 16 vCPUs (AMD EPYC, Intel Xeon).", "optB88-vdW single point on a slab in our DFT code, with a search for lower electronic states, 2 runs (120 to 146 atoms): 124 to 141 s each on 16 vCPUs (AMD EPYC).", "RPBE single point on a slab in our DFT code, with a search for lower electronic states, 2 runs (120 to 146 atoms): 119 to 355 s each on 16 vCPUs (Intel Xeon).", "searches for saddles and their ends with a learned potential, and not DFT (146 atoms): 38 s on one shared H100.", "a run of our DFT code that needed more memory (146 atoms): 1,445 s on 16 vCPUs (Intel Xeon).", "rev-vdW-DF2 single point on a slab in our DFT code, with a search for lower electronic states (146 atoms): 916 s on 32 vCPUs (Intel Xeon).", "rev-vdW-DF2 force constants of an adsorbate by finite differences in our DFT code, 5 runs (146 atoms): 846 to 1,699 s each on 16 vCPUs (AMD EPYC, Intel Xeon)."]}